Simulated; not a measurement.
{"formula": "Rb2NpPuO6", "space_group": "Fm-3m", "property": "band gap", "method": {"name": "HSE06, without phonons or spin–orbit coupling", "program": "dft", "known_error": "We have no test on such magnets, and in our tests on four magnetic dioxides of actinides HSE06 missed the measured gap by 0.3 eV on average."}, "notes": ["Whether the gap is direct is judged in the zone of the magnetic cell, which is twice as large as the crystal's primitive cell and folds its bands.", "Spin–orbit coupling, which is left out, splits a partly filled f shell, and may change this gap markedly.", "The remaining notes are on the crystal's structure and ground state.", "A partly filled 5f shell has several states in r²SCAN, and a calculation can end in one that is up to 0.1 eV per atom above the lowest, with another gap and another ranking of the magnetic orders.", "The ground state's moments on neptunium and plutonium are the spins alone, without the orbital moments that spin–orbit coupling brings. The real moments on neptunium and plutonium, and their order, may be quite different, or they may vanish.", "r²SCAN puts the filled 5f levels of neptunium and plutonium too high and the empty ones too low, so the real gap may be much wider than r²SCAN's, as it was by 1.5 to 2 eV in our tests of three dioxides.", "r²SCAN can choose the wrong magnetic order, or give one to a crystal that really has none."], "caution": "The crystal's structure or ground state is in some doubt; see the notes after the results.", "structure": {"cell": {"a": 8.629}, "sites": [["Rb", "8c", 0.25, 0.25, 0.25], ["Np", "4a", 0, 0, 0], ["Pu", "4b", 0.5, 0.5, 0.5], ["O", "24e", 0.2411, 0, 0]], "relaxed_in": "r²SCAN", "starting_structure": "a calculated one from the Alexandria database"}, "values": {"band_gap_eV": 2.75, "gap_type": "indirect", "least_direct_gap_eV": 2.98, "band_gap_with_spin_orbit_eV": null}, "ground_state": {"method": "r²SCAN", "program": "dft", "energy_above_hull_meV_per_atom": 58, "band_gap_eV": 1.09, "band_gap_with_spin_orbit_eV": 0.89, "magnetic_order": "antiferromagnetic"}, "notes_on_the_results": {"notes": ["HSE06 with spin–orbit coupling isn't set up here for magnets. The change that the coupling makes in r²SCAN would leave a gap of 2.55 eV, but what it does to this partly filled shell there needn't hold in HSE06.", "The remaining notes are on the crystal's structure and ground state.", "A distortion to a lower symmetry strains the crystal by up to 0.4% and shifts atoms by up to 0.02 Å, which is averaged out in the structure that is given."]}, "run_times": {"this_property": ["HSE06 single point with band energies, 2 runs (20 atoms, 24 k-points, bands at 5 k-points, spin-polarised): 4.3 to 10 min each on 16 vCPUs.", "PBEsol+U single point, 2 runs (20 atoms, 8 k-points, spin-polarised): 30 to 32 s each on 4 vCPUs (Intel Xeon).", "PBEsol+U search for the lowest filling of the orbitals (20 atoms, 8 k-points, spin-polarised, light settings): 3.9 min on 4 vCPUs (Intel Xeon).", "Together these used 4.3 vCPU-hours."]}}